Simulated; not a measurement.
{"formula": "ZnMn2Se4", "space_group": "Fd-3m", "property": "electric field gradients and quadrupole couplings", "method": {"name": "r²SCAN", "program": "dft", "known_error": "In our tests on 74 crystals, none a known magnet or with a U, 83 quadrupole couplings lay typically 10% from the measured ones, but small ones can be far off, and in four salts with nearly degenerate d orbitals Fe's Mössbauer splittings were mostly 1.6 to 3 times too large."}, "notes": ["The gradients are for atoms at rest. Vzz is the tensor's principal value of largest size. A coupling is the size of eQVzz/h, for the isotope's tabulated quadrupole moment Q (Stone, IAEA, INDC(NDS)-0833, 2021).", "The gradients are those of the magnetic state, whose order, uneven filling of the orbitals or slight distortion can give a site a gradient or an asymmetry that the structure's symmetry forbids. Where it makes a site's atoms differ, the largest is given. An NQR line leaves out the hyperfine field of that order, which would split it.", "The remaining notes are on the crystal's structure and ground state.", "Without a U, r²SCAN can turn an insulating sulfide or selenide with moments into a metal, as r²SCAN did GaV₄S₈ in our tests, though most such metals had no gap in HSE06 either.", "r²SCAN can give a metal moments that are too large, or that the real one lacks, and can choose the wrong order."], "caution": "Some of these results are doubtful; see the notes after them.", "values": {"sites": {"Zn": {"Vzz_1e21_V_per_m2": 0.0}, "Mn": {"Vzz_1e21_V_per_m2": 0.09, "asymmetry": 0.0, "Vzz_axis": "along ⟨111⟩", "isotope": "55Mn", "quadrupole_coupling_size_MHz": 0.679, "highest_NQR_line_MHz": 0.204}, "Se": {"Vzz_1e21_V_per_m2": 3.5, "asymmetry": 0.0}}}, "structure": {"origin_choice": 2, "cell": {"a": 10.656}, "sites": [["Zn", "8a", 0.125, 0.125, 0.125], ["Mn", "16d", 0.5, 0.5, 0.5], ["Se", "32e", 0.2578, 0.2578, 0.2578]], "relaxed_in": "r²SCAN", "starting_structure": "a calculated one from the Materials Project"}, "ground_state": {"method": "r²SCAN", "program": "dft", "energy_above_hull_meV_per_atom": 33, "magnetic_order": "ferromagnetic"}, "notes_on_the_results": {"notes": ["At Mn, a coarser mesh of k-points changes the gradient by 13%.", "Among the atoms of Mn, Vzz lies along 4 different directions.", "By Löwdin's projections, Mn's d orbitals hold 5.34 electrons, and dxy + dx²−y² − (dxz + dyz)/2 − dz² is +0.01, with z along the axis of Vzz. These counts move charge from anions to cations, so they compare only between sites with like neighbours, and to about 0.03 electron. A positive imbalance makes Vzz more positive, but uneven p orbitals, which aren't counted, often outweigh it.", "At Se, a coarser mesh of k-points may change the gradient by up to a quarter, or by 0.04 × 10²¹ V/m² where it is small.", "The remaining notes are on the crystal's structure and ground state.", "The Mn ions lie on a symmetry axis and, by a rough count from the net moment, may have their d level partly filled, and no run started from a Jahn–Teller distortion that alternates from ion to ion. So r²SCAN could have missed a gap that needs such a distortion, or an order of the orbitals or charges."]}, "run_times": {"this_property": ["r²SCAN single point with electric field gradients, 2 runs (14 atoms, spin-polarised): 17 s (7×7×7 k-mesh) and 33 s (9×9×9 k-mesh) on 16 vCPUs (AMD EPYC).", "r²SCAN single point (14 atoms, 7×7×7 k-mesh, spin-polarised): 20 s on 16 vCPUs (AMD EPYC).", "Together these used 19 vCPU-minutes."]}}